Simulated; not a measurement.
{"formula": "MgZn7O8", "space_group": "Cm", "property": "quasiparticle band gap", "method": {"name": "G₀W₀ from r²SCAN with the DFT code's correction for the incomplete basis and the self-energy's off-diagonal terms, without phonons or spin–orbit coupling, but for the values that name the coupling", "program": "The DFT code, with the basis correction and the off-diagonal terms from", "known_error": "In our tests on 8 compounds of Zn, G₀W₀ from r²SCAN with the basis correction and the self-energy's diagonal alone missed 4 measured band gaps by 0.3 eV on average (by 11% in the median) and by 0.6 at worst, and was too wide in 3 and too narrow in 1. It lay from 0.13 eV below to 1.20 eV above the 4 measured optical gaps, which excitons can lower, and differed from them by 18% in the median. Spin–orbit coupling was included in those tests. This record also has the off-diagonal terms, which usually narrow the gaps of Zn's oxides. With them and with spin–orbit coupling, in 3 compounds of Zn, G₀W₀ from r²SCAN missed 3 measured band gaps by 0.2 eV on average (by 9% in the median) and by 0.3 at worst, and was too wide in 2 and too narrow in 1."}, "notes": ["Whether the gap is direct is left open, since the calculated cell is nearly 4 copies of a smaller one, whose bands it folds together.", "For the gap with spin–orbit coupling, each band edge is moved as the coupling moves it in r²SCAN.", "Excitons absorb light below this gap: by some tens of meV in a covalent semiconductor, by up to several tenths of an eV in an oxide, and by 1 to 4 eV where molecular ions or separate groups, such as NO₂⁻ or VO₄³⁻, hold them."], "values": {"band_gap_eV": 3.53, "gap_type": null, "least_direct_gap_eV": null, "numerical_error_eV": 0.27, "quasiparticle_weight_at_valence_top": 0.76, "quasiparticle_weight_at_conduction_bottom": 0.82, "gap_between_the_same_states_in_r²SCAN_eV": 1.54, "gap_between_the_same_states_with_bare_exchange_eV": 11.4, "band_gap_with_spin_orbit_eV": 3.51}, "structure": {"cell": {"a": 10.398, "b": 6.478, "c": 7.649, "beta": 132.82}, "sites": [["Mg", "2a", 0, 0, 0], ["Zn", "2a", 0.0854, 0, 0.6678], ["Zn", "2a", 0.5023, 0, 0.0019], ["Zn", "2a", 0.5832, 0, 0.6656], ["Zn", "4b", 0.2499, 0.2514, 0.4994], ["Zn", "4b", 0.3349, 0.2482, 0.167], ["O", "2a", 0.1894, 0, 0.9999], ["O", "2a", 0.2754, 0, 0.6672], ["O", "2a", 0.6926, 0, 0.0006], ["O", "2a", 0.775, 0, 0.6682], ["O", "4b", 0.0245, 0.2493, 0.166], ["O", "4b", 0.441, 0.2505, 0.5001]], "relaxed_in": "r²SCAN", "starting_structure": "an ordered model of a disordered alloy, made by putting other elements into a structure from the Materials Project or the Crystallography Open Database and relaxing it with the learned potential PET-OMat"}, "ground_state": {"method": "r²SCAN", "program": "dft", "energy_above_hull_meV_per_atom": 12, "band_gap_eV": 1.54, "magnetic_order": "none"}, "notes_on_the_results": {"notes": ["On 64 k-points, with the screening and the empty bands cut off at 100 eV, G₀W₀'s gap is an unconverged 2.94 eV between the two states that form the edges with the basis correction, but before the bands mix. Extrapolating the mesh, from 32 and 64 points, changes that by +0.03 eV. The DFT code's own correction for the incomplete basis, taken from two further runs on that finer mesh, one without it and one with it and with the program's own choice of bands and screening cutoff, changes it by +0.67 eV. The self-energy's off-diagonal terms, which let the bands mix, are from one more run on that mesh, and change the gap by −0.11 eV. The numerical error is about ±0.27 eV, mostly from the basis. The basis's share of that error isn't measured for this crystal, but is taken as 40% of the correction, and at least 0.25 eV. That of the mixing isn't estimated, and is left out.", "G₀W₀ more than doubles r²SCAN's gap, so it depends more than usual on that start. In our tests on 14 such crystals (with an extrapolated basis), a start from HSE06 gave 0.1 to 1.3 eV more, with a median of 0.45.", "Where r²SCAN mixes Zn's filled 3d levels into the valence top, the off-diagonal terms can undo part of that and raise the top, though no second code has checked by how much.", "The weights Z, the gaps between the same states and any remark on the bands' order are for the states before they mix.", "The compact d levels of Zn converge very slowly with the basis in GW, so where they form a band edge, the gap rests on the DFT code's correction for that basis, and may be off by a few tenths of an eV. Its accuracy isn't established for Zn, where the error may be larger.", "Spin–orbit coupling changes r²SCAN's gap by under 0.02 eV.", "The quasiparticle equation is linearised, but for the off-diagonal terms' effect, which is the difference between its roots with and without them. The weights Z are from the runs without the basis correction.", "The DFT code gives the quasiparticle levels and their correction for the basis, and our own scripts extrapolate them in k-points and interpolate them onto a denser mesh of k-points."]}, "run_times": {"this_property": ["G₀W₀@r²SCAN quasiparticle energies with their ground state (16 atoms, 16 k-points, 500 bands, 100 eV screening cutoff): 33 s on 4 vCPUs (AMD EPYC).", "G₀W₀@r²SCAN quasiparticle energies with their ground state, 2 runs (16 atoms, 500 bands, 100 eV screening cutoff): 22 s (32 k-points) and 62 s (4×4×4 k-mesh) on 16 vCPUs (AMD EPYC).", "r²SCAN single point with band energies (16 atoms, 45 k-points, bands at 1 k-point): 18 s on 4 vCPUs (Intel Xeon).", "G₀W₀@r²SCAN quasiparticle energies without the basis correction, with their ground state (16 atoms, 4×4×4 k-mesh, 500 bands, 100 eV screening cutoff): 10 min on 4 vCPUs (Intel Xeon).", "G₀W₀@r²SCAN quasiparticle energies with the basis correction, with their ground state (16 atoms, 4×4×4 k-mesh, 333 bands, 100 eV screening cutoff): 13 min on 4 vCPUs (Intel Xeon).", "G₀W₀@r²SCAN quasiparticle energies with the basis correction and off-diagonal terms, with their ground state (16 atoms, 4×4×4 k-mesh, 333 bands, 100 eV screening cutoff): 7.4 min on 4 vCPUs (Intel Xeon).", "r²SCAN+SOC single point with band energies (16 atoms, 45 k-points, with a search for the band edges over many further k-points): 26 s on 16 vCPUs (Intel Xeon).", "Together these used 2.6 vCPU-hours."]}}